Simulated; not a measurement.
{"material": "amorphous Ge₀.₉Mg₀.₁O₁.₉ on GaN", "family": "amorphous insulators on GaN and silicon carbide", "design": {"channel": "GaN", "host": "Ge", "guest": "Mg", "share": 0.1, "nitrogen": 0}, "what": "one periodic stack of amorphous Ge₀.₉Mg₀.₁O₁.₉ and GaN(0001), with two interfaces", "formula": "Ga120Mg4Ge37H18N120O87", "method": "Quenched from the melt with the learned potential PET-MAD, and partly relaxed in r²SCAN with the channel's inner planes held. The barriers use this stack's line-up, HSE06 edges for the channel, and dielectric-dependent PBE0 edges for the vibrating glass. The channel is two mirrored halves, whose backs are capped with hydrogen and face each other across a gap.", "check_against_measurements": {"summary": "Barriers for holes were compared with 18 photoemission values from three groups, mostly of simple oxides on GaN. A change of insulator within one group's values was 0.63 eV off, against 1.03 eV for predicting no change, but among the metal oxides alone it was hardly better than predicting no change. Barriers for electrons failed the same check (1.6 eV off, no better than no change), and oxynitrides, the interface's own dipole and the other properties are unchecked.", "properties": {"barrier for holes": {"bar": "missed, with an error in a change of 0.63 eV, where 0.5 was allowed and predicting no change gives 1.03", "least_change_taken_as_resolved": "0.65 eV"}}, "failed": {"barrier for electrons": "an error in a change of 1.63 eV, against a bar of 0.50 and 1.60 for predicting no change"}}, "known_limit": "Against 12 measured cases on GaN and SiC, ten of this method's conduction edges were within about 0.8 eV, as often high as low. MgO's was about 3 eV too low, and that of an oxide of Al and Ti 1.5 eV too high. So a change in the barrier for electrons between insulators was no better than predicting none.", "caveats": ["By our own rule, a cell is partly crystallised if its cations' strongest Bragg peak is over half a perfect crystal's. Glassy ones have 0.15 to 0.4 of it, and some lie between.", "The hybrid's gaps of these glasses can miss those of real films by about 2 eV either way. Silica's is 9.9 eV against a measured 8.9 (Afanas'ev and Stesmans, 2000), and MgO's barriers on GaN are 2.3 eV for holes and 0.1 for electrons, against a measured 1.2 and 2.8 (Supardan and colleagues, 2019)."], "quench_ps": 14.1, "partly_crystallised": false, "strongest_bragg_peak_of_the_cations": 0.229, "barriers_ev": {"electrons": 1.101, "holes": 2.026}, "r2scan_gap_at_one_k_point_ev": 2.197, "largest_force_left_ev_angstrom": 0.04, "structure_from_learned_potential": {"lattice_angstrom": [[9.567, 5.524, 0.0], [-9.567, 5.524, 0.0], [0.0, 0.0, 47.682]], "sites_fractional": [["Ga", 0.9978, 0.4994, 0.5882], ["Ga", 0.1724, 0.8325, 0.5861], ["Ga", 0.0093, 0.0142, 0.5904], ["Ga", 0.1733, 0.3426, 0.588], ["Ga", 0.3399, 0.6744, 0.5884], ["Ga", 0.3415, 0.173, 0.5851], ["Ga", 0.5028, 0.5014, 0.5892], ["Ga", 0.6705, 0.8333, 0.5893], ["Ga", 0.5073, 0.0071, 0.5898], ["Ga", 0.672, 0.3398, 0.5863], ["Ga", 0.8403, 0.6739, 0.5901], ["Ga", 0.8331, 0.1634, 0.5886], ["N", 0.1671, 0.6612, 0.5745], ["N", 0.3408, 0.0051, 0.5741], ["N", 0.175, 0.1756, 0.5752], ["N", 0.3387, 0.5053, 0.5746], ["N", 0.507, 0.8419, 0.5759], ["N", 0.5049, 0.3386, 0.5733], ["N", 0.6701, 0.6668, 0.5758], ["N", 0.8365, 0.0, 0.5751], ["N", 0.6693, 0.17, 0.5744], ["N", 0.8381, 0.5083, 0.5743], ["N", 0.0075, 0.8436, 0.5761], ["N", 0.0011, 0.3323, 0.5757], ["Ga", 0.1666, 0.665, 0.5338], ["Ga", 0.3353, 0.0007, 0.5336], ["Ga", 0.1669, 0.1673, 0.534], ["Ga", 0.3345, 0.5006, 0.5341], ["Ga", 0.5015, 0.835, 0.5346], ["Ga", 0.5008, 0.3346, 0.5332], ["Ga", 0.6672, 0.6662, 0.5347], ["Ga", 0.8336, 0.9999, 0.5344], ["Ga", 0.6665, 0.1666, 0.5339], ["Ga", 0.8342, 0.5016, 0.5339], ["Ga", 0.0003, 0.8348, 0.5347], ["Ga", 0.9999, 0.3329, 0.5344], ["N", 0.0, 0.5, 0.5205], ["N", 0.1667, 0.8333, 0.5205], ["N", 0.0, 0.0, 0.5205], ["N", 0.1667, 0.3333, 0.5205], ["N", 0.3333, 0.6667, 0.5205], ["N", 0.3333, 0.1667, 0.5205], ["N", 0.5, 0.5, 0.5205], ["N", 0.6667, 0.8333, 0.5205], ["N", 0.5, 0.0, 0.5205], ["N", 0.6667, 0.3333, 0.5205], ["N", 0.8333, 0.6667, 0.5205], ["N", 0.8333, 0.1667, 0.5205], ["Ga", 0.0, 0.5, 0.4795], ["Ga", 0.1667, 0.8333, 0.4795], ["Ga", 0.0, 0.0, 0.4795], ["Ga", 0.1667, 0.3333, 0.4795], ["Ga", 0.3333, 0.6667, 0.4795], ["Ga", 0.3333, 0.1667, 0.4795], ["Ga", 0.5, 0.5, 0.4795], ["Ga", 0.6667, 0.8333, 0.4795], ["Ga", 0.5, 0.0, 0.4795], ["Ga", 0.6667, 0.3333, 0.4795], ["Ga", 0.8333, 0.6667, 0.4795], ["Ga", 0.8333, 0.1667, 0.4795], ["N", 0.1667, 0.6667, 0.4661], ["N", 0.3333, 1.0, 0.4661], ["N", 0.1667, 0.1667, 0.4661], ["N", 0.3333, 0.5, 0.4661], ["N", 0.5, 0.8333, 0.4661], ["N", 0.5, 0.3333, 0.4661], ["N", 0.6667, 0.6667, 0.4661], ["N", 0.8333, 1.0, 0.4661], ["N", 0.6667, 0.1667, 0.4661], ["N", 0.8333, 0.5, 0.4661], ["N", 0.0, 0.8333, 0.4661], ["N", 1.0, 0.3333, 0.4661], ["Ga", 0.1667, 0.6667, 0.425], ["Ga", 0.3333, 1.0, 0.425], ["Ga", 0.1667, 0.1667, 0.425], ["Ga", 0.3333, 0.5, 0.425], ["Ga", 0.5, 0.8333, 0.425], ["Ga", 0.5, 0.3333, 0.425], ["Ga", 0.6667, 0.6667, 0.425], ["Ga", 0.8333, 1.0, 0.425], ["Ga", 0.6667, 0.1667, 0.425], ["Ga", 0.8333, 0.5, 0.425], ["Ga", 0.0, 0.8333, 0.425], ["Ga", 1.0, 0.3333, 0.425], ["N", 0.0, 0.5, 0.4116], ["N", 0.1667, 0.8333, 0.4116], ["N", 0.0, 0.0, 0.4116], ["N", 0.1667, 0.3333, 0.4116], ["N", 0.3333, 0.6667, 0.4116], ["N", 0.3333, 0.1667, 0.4116], ["N", 0.5, 0.5, 0.4116], ["N", 0.6667, 0.8333, 0.4116], ["N", 0.5, 0.0, 0.4116], ["N", 0.6667, 0.3333, 0.4116], ["N", 0.8333, 0.6667, 0.4116], ["N", 0.8333, 0.1667, 0.4116], ["Ga", 0.0, 0.5, 0.3706], ["Ga", 0.1667, 0.8333, 0.3706], ["Ga", 0.0, 0.0, 0.3706], ["Ga", 0.1667, 0.3333, 0.3706], ["Ga", 0.3333, 0.6667, 0.3706], ["Ga", 0.3333, 0.1667, 0.3706], ["Ga", 0.5, 0.5, 0.3706], ["Ga", 0.6667, 0.8333, 0.3706], ["Ga", 0.5, 0.0, 0.3706], ["Ga", 0.6667, 0.3333, 0.3706], ["Ga", 0.8333, 0.6667, 0.3706], ["Ga", 0.8333, 0.1667, 0.3706], ["N", 0.1667, 0.6667, 0.3571], ["N", 0.3333, 1.0, 0.3571], ["N", 0.1667, 0.1667, 0.3571], ["N", 0.3333, 0.5, 0.3571], ["N", 0.5, 0.8333, 0.3571], ["N", 0.5, 0.3333, 0.3571], ["N", 0.6667, 0.6667, 0.3571], ["N", 0.8333, 1.0, 0.3571], ["N", 0.6667, 0.1667, 0.3571], ["N", 0.8333, 0.5, 0.3571], ["N", 0.0, 0.8333, 0.3571], ["N", 1.0, 0.3333, 0.3571], ["H", 0.3333, 1.0, 0.3357], ["H", 0.1667, 0.1667, 0.3357], ["H", 0.3333, 0.5, 0.3357], ["H", 0.5, 0.8333, 0.3357], ["H", 0.6667, 0.6667, 0.3357], ["H", 0.6667, 0.1667, 0.3357], ["H", 0.8333, 0.5, 0.3357], ["H", 0.0, 0.8333, 0.3357], ["H", 1.0, 0.3333, 0.3357], ["Ga", 0.9967, 0.4979, 0.9992], ["Ga", 0.1646, 0.8368, 0.0021], ["Ga", 0.0028, 0.0066, 0.9997], ["Ga", 0.1716, 0.3385, 0.0007], ["Ga", 0.3343, 0.6655, 0.0022], ["Ga", 0.3377, 0.1709, 0.0002], ["Ga", 0.507, 0.5026, 0.0019], ["Ga", 0.6681, 0.8365, 0.0006], ["Ga", 0.4995, 0.0002, 0.0029], ["Ga", 0.6713, 0.333, 0.998], ["Ga", 0.8388, 0.6714, 0.9997], ["Ga", 0.8379, 0.1701, 0.9986], ["N", 0.1662, 0.6677, 0.0123], ["N", 0.3335, 0.0015, 0.0144], ["N", 0.172, 0.1714, 0.0134], ["N", 0.3384, 0.5031, 0.015], ["N", 0.4991, 0.8332, 0.0145], ["N", 0.5063, 0.334, 0.0133], ["N", 0.6726, 0.6724, 0.0134], ["N", 0.8347, 0.003, 0.0133], ["N", 0.6688, 0.1651, 0.013], ["N", 0.8325, 0.5016, 0.0133], ["N", 0.0012, 0.8396, 0.0142], ["N", 0.0031, 0.336, 0.0136], ["Ga", 0.1659, 0.6662, 0.0542], ["Ga", 0.3333, 0.0006, 0.0551], ["Ga", 0.1674, 0.1672, 0.0542], ["Ga", 0.3337, 0.4997, 0.0552], ["Ga", 0.5002, 0.8331, 0.0551], ["Ga", 0.5015, 0.3331, 0.0542], ["Ga", 0.668, 0.6678, 0.0543], ["Ga", 0.8339, 0.0009, 0.0541], ["Ga", 0.6681, 0.1673, 0.0541], ["Ga", 0.8327, 0.4999, 0.054], ["Ga", 0.9993, 0.8342, 0.0547], ["Ga", 0.0002, 0.3336, 0.0542], ["N", 0.0, 0.5, 0.0679], ["N", 0.1667, 0.8333, 0.0679], ["N", 0.0, 0.0, 0.0679], ["N", 0.1667, 0.3333, 0.0679], ["N", 0.3333, 0.6667, 0.0679], ["N", 0.3333, 0.1667, 0.0679], ["N", 0.5, 0.5, 0.0679], ["N", 0.6667, 0.8333, 0.0679], ["N", 0.5, 0.0, 0.0679], ["N", 0.6667, 0.3333, 0.0679], ["N", 0.8333, 0.6667, 0.0679], ["N", 0.8333, 0.1667, 0.0679], ["Ga", 0.0, 0.5, 0.1089], ["Ga", 0.1667, 0.8333, 0.1089], ["Ga", 0.0, 0.0, 0.1089], ["Ga", 0.1667, 0.3333, 0.1089], ["Ga", 0.3333, 0.6667, 0.1089], ["Ga", 0.3333, 0.1667, 0.1089], ["Ga", 0.5, 0.5, 0.1089], ["Ga", 0.6667, 0.8333, 0.1089], ["Ga", 0.5, 0.0, 0.1089], ["Ga", 0.6667, 0.3333, 0.1089], ["Ga", 0.8333, 0.6667, 0.1089], ["Ga", 0.8333, 0.1667, 0.1089], ["N", 0.1667, 0.6667, 0.1224], ["N", 0.3333, 1.0, 0.1224], ["N", 0.1667, 0.1667, 0.1224], ["N", 0.3333, 0.5, 0.1224], ["N", 0.5, 0.8333, 0.1224], ["N", 0.5, 0.3333, 0.1224], ["N", 0.6667, 0.6667, 0.1224], ["N", 0.8333, 1.0, 0.1224], ["N", 0.6667, 0.1667, 0.1224], ["N", 0.8333, 0.5, 0.1224], ["N", 0.0, 0.8333, 0.1224], ["N", 1.0, 0.3333, 0.1224], ["Ga", 0.1667, 0.6667, 0.1634], ["Ga", 0.3333, 1.0, 0.1634], ["Ga", 0.1667, 0.1667, 0.1634], ["Ga", 0.3333, 0.5, 0.1634], ["Ga", 0.5, 0.8333, 0.1634], ["Ga", 0.5, 0.3333, 0.1634], ["Ga", 0.6667, 0.6667, 0.1634], ["Ga", 0.8333, 1.0, 0.1634], ["Ga", 0.6667, 0.1667, 0.1634], ["Ga", 0.8333, 0.5, 0.1634], ["Ga", 0.0, 0.8333, 0.1634], ["Ga", 1.0, 0.3333, 0.1634], ["N", 0.0, 0.5, 0.1768], ["N", 0.1667, 0.8333, 0.1768], ["N", 0.0, 0.0, 0.1768], ["N", 0.1667, 0.3333, 0.1768], ["N", 0.3333, 0.6667, 0.1768], ["N", 0.3333, 0.1667, 0.1768], ["N", 0.5, 0.5, 0.1768], ["N", 0.6667, 0.8333, 0.1768], ["N", 0.5, 0.0, 0.1768], ["N", 0.6667, 0.3333, 0.1768], ["N", 0.8333, 0.6667, 0.1768], ["N", 0.8333, 0.1667, 0.1768], ["Ga", 0.0, 0.5, 0.2179], ["Ga", 0.1667, 0.8333, 0.2179], ["Ga", 0.0, 0.0, 0.2179], ["Ga", 0.1667, 0.3333, 0.2179], ["Ga", 0.3333, 0.6667, 0.2179], ["Ga", 0.3333, 0.1667, 0.2179], ["Ga", 0.5, 0.5, 0.2179], ["Ga", 0.6667, 0.8333, 0.2179], ["Ga", 0.5, 0.0, 0.2179], ["Ga", 0.6667, 0.3333, 0.2179], ["Ga", 0.8333, 0.6667, 0.2179], ["Ga", 0.8333, 0.1667, 0.2179], ["N", 0.1667, 0.6667, 0.2313], ["N", 0.3333, 1.0, 0.2313], ["N", 0.1667, 0.1667, 0.2313], ["N", 0.3333, 0.5, 0.2313], ["N", 0.5, 0.8333, 0.2313], ["N", 0.5, 0.3333, 0.2313], ["N", 0.6667, 0.6667, 0.2313], ["N", 0.8333, 1.0, 0.2313], ["N", 0.6667, 0.1667, 0.2313], ["N", 0.8333, 0.5, 0.2313], ["N", 0.0, 0.8333, 0.2313], ["N", 1.0, 0.3333, 0.2313], ["H", 0.3333, 1.0, 0.2527], ["H", 0.1667, 0.1667, 0.2527], ["H", 0.3333, 0.5, 0.2527], ["H", 0.5, 0.8333, 0.2527], ["H", 0.6667, 0.6667, 0.2527], ["H", 0.6667, 0.1667, 0.2527], ["H", 0.8333, 0.5, 0.2527], ["H", 0.0, 0.8333, 0.2527], ["H", 1.0, 0.3333, 0.2527], ["O", 0.5218, 0.3799, 0.7824], ["O", 0.6414, 0.6879, 0.6824], ["O", 0.8708, 0.6909, 0.6281], ["O", 0.3696, 0.1673, 0.6249], ["Ge", 0.3004, 0.5519, 0.6483], ["O", 0.3018, 0.1818, 0.7689], ["O", 0.973, 0.1121, 0.8116], ["O", 0.3061, 0.9387, 0.6719], ["Ge", 0.6087, 0.9743, 0.8087], ["O", 0.1279, 0.9637, 0.6347], ["O", 0.4582, 0.8169, 0.8093], ["O", 0.287, 0.2989, 0.7283], ["O", 0.6923, 0.3011, 0.961], ["O", 0.1659, 0.22, 0.679], ["Ge", 0.0841, 0.8007, 0.8002], ["Ge", 0.6773, 0.5895, 0.7059], ["Mg", 0.0454, 0.5901, 0.8894], ["Ge", 0.7264, 0.8413, 0.6614], ["Ge", 0.4536, 0.3378, 0.7479], ["Ge", 0.3595, 0.4968, 0.9496], ["Ge", 0.5181, 0.3325, 0.6407], ["O", 0.4459, 0.9521, 0.963], ["Ge", 0.6226, 0.0739, 0.6617], ["O", 0.7326, 0.2628, 0.6682], ["Ge", 0.076, 0.2284, 0.6494], ["O", 0.7312, 0.473, 0.6963], ["O", 0.771, 0.4826, 0.9183], ["O", 0.3268, 0.988, 0.912], ["O", 0.2439, 0.4622, 0.776], ["O", 0.943, 0.222, 0.8613], ["Mg", 0.0523, 0.8062, 0.7218], ["O", 0.4114, 0.1989, 0.8397], ["O", 0.6823, 0.7312, 0.9035], ["Ge", 0.8734, 0.3291, 0.6441], ["O", 0.8202, 0.0125, 0.9169], ["Ge", 0.2495, 0.3757, 0.6992], ["O", 0.7716, 0.2838, 0.7235], ["O", 0.3832, 0.5177, 0.9138], ["O", 0.8749, 0.1992, 0.9606], ["Ge", 0.1999, 0.756, 0.6808], ["O", 0.0862, 0.6995, 0.9211], ["O", 0.5686, 0.4663, 0.8802], ["Ge", 0.9026, 0.1333, 0.7799], ["O", 0.3283, 0.7071, 0.7624], ["O", 0.9765, 0.8696, 0.9138], ["Ge", 0.9515, 0.1214, 0.9411], ["O", 0.2291, 0.7965, 0.716], ["O", 0.0027, 0.1139, 0.6223], ["O", 0.9199, 0.3751, 0.9084], ["O", 0.0132, 0.7814, 0.765], ["O", 0.3646, 0.6643, 0.9617], ["O", 0.4747, 0.835, 0.9124], ["O", 0.1761, 0.4606, 0.7163], ["Ge", 0.7147, 0.4463, 0.8835], ["Ge", 0.3234, 0.0036, 0.9479], ["O", 0.4808, 0.4557, 0.6269], ["Ge", 0.8729, 0.3892, 0.7504], ["O", 0.2006, 0.3736, 0.9628], ["O", 0.249, 0.9292, 0.8007], ["O", 0.0783, 0.2344, 0.9157], ["Ge", 0.8414, 0.8861, 0.8993], ["Ge", 0.1642, 0.1272, 0.745], ["O", 0.6779, 0.9605, 0.6738], ["O", 0.9033, 0.9452, 0.8654], ["O", 0.0372, 0.5408, 0.7466], ["O", 0.8346, 0.7087, 0.7253], ["Ge", 0.0202, 0.3111, 0.8916], ["O", 0.1699, 0.0088, 0.7227], ["O", 0.6798, 0.2888, 0.8683], ["O", 0.3643, 0.1609, 0.962], ["Ge", 0.8832, 0.0621, 0.8439], ["O", 0.1591, 0.8769, 0.9628], ["Ge", 0.5977, 0.5424, 0.7992], ["O", 0.7006, 0.8263, 0.6262], ["Ge", 0.6352, 0.2829, 0.7006], ["Ge", 0.8777, 0.6306, 0.8318], ["O", 0.6693, 0.355, 0.6245], ["Ge", 0.3822, 0.893, 0.8912], ["Ge", 0.5365, 0.1607, 0.8486], ["O", 0.7858, 0.4762, 0.764], ["O", 0.9836, 0.5029, 0.9614], ["Mg", 0.3715, 0.1276, 0.802], ["O", 0.5421, 0.509, 0.7311], ["O", 0.0154, 0.0382, 0.9619], ["O", 0.2025, 0.6167, 0.6657], ["O", 0.5072, 0.508, 0.9638], ["O", 0.912, 0.2946, 0.7753], ["O", 0.6519, 0.8679, 0.9629], ["O", 0.0022, 0.1071, 0.7535], ["Ge", 0.9828, 0.8209, 0.6505], ["O", 0.9034, 0.9006, 0.6692], ["O", 0.4022, 0.6731, 0.6243], ["Ge", 0.2871, 0.6103, 0.8581], ["O", 0.0042, 0.6178, 0.8109], ["O", 0.1933, 0.3868, 0.6288], ["O", 0.5716, 0.1143, 0.8138], ["O", 0.4957, 0.0063, 0.867], ["O", 0.4946, 0.284, 0.6754], ["O", 0.2531, 0.8302, 0.6197], ["Ge", 0.198, 0.542, 0.7494], ["Ge", 0.307, 0.9887, 0.6371], ["O", 0.505, 0.0286, 0.632], ["O", 0.9731, 0.4829, 0.6266], ["O", 0.8807, 0.5766, 0.867], ["O", 0.4559, 0.6455, 0.8647], ["O", 0.6973, 0.5277, 0.8268], ["O", 0.8637, 0.696, 0.9619], ["O", 0.7265, 0.6846, 0.78], ["O", 0.9602, 0.811, 0.8239], ["O", 0.499, 0.228, 0.7293], ["O", 0.5464, 0.088, 0.6943], ["Ge", 0.5284, 0.5923, 0.8911], ["O", 0.1456, 0.4815, 0.8792], ["Ge", 0.8405, 0.3987, 0.9404], ["Ge", 0.0014, 0.7668, 0.9387], ["Ge", 0.8363, 0.6515, 0.7599], ["O", 0.9848, 0.2984, 0.6662], ["O", 0.254, 0.7417, 0.8736], ["O", 0.7047, 0.9825, 0.8389], ["Mg", 0.3579, 0.0198, 0.7119], ["Ge", 0.4973, 0.8321, 0.948], ["O", 0.7869, 0.1678, 0.6259], ["Ge", 0.3592, 0.6374, 0.7949], ["O", 0.2366, 0.5819, 0.824], ["O", 0.7229, 0.0086, 0.7797], ["O", 0.3685, 0.4992, 0.6758], ["O", 0.0316, 0.7441, 0.6783], ["O", 0.4785, 0.5877, 0.8091]]}, "structure_after_r2scan": {"lattice_angstrom": [[9.567, 5.524, 0.0], [-9.567, 5.524, 0.0], [0.0, 0.0, 47.682]], "sites_fractional": [["Ga", 0.9928, 0.4934, 0.5885], ["Ga", 0.1677, 0.8268, 0.5857], ["Ga", 0.0037, 0.0093, 0.5897], ["Ga", 0.1696, 0.3381, 0.5877], ["Ga", 0.3358, 0.6692, 0.5888], ["Ga", 0.3367, 0.1668, 0.5852], ["Ga", 0.4992, 0.4964, 0.5895], ["Ga", 0.667, 0.8286, 0.5893], ["Ga", 0.5035, 0.0029, 0.5901], ["Ga", 0.6681, 0.3357, 0.5865], ["Ga", 0.8366, 0.6698, 0.5899], ["Ga", 0.829, 0.1587, 0.5881], ["N", 0.163, 0.6555, 0.5745], ["N", 0.337, 0.9997, 0.5741], ["N", 0.1711, 0.1713, 0.5752], ["N", 0.3359, 0.5012, 0.5748], ["N", 0.5029, 0.8371, 0.5762], ["N", 0.5007, 0.3334, 0.5735], ["N", 0.6663, 0.662, 0.5757], ["N", 0.8315, 0.995, 0.5747], ["N", 0.665, 0.1662, 0.5743], ["N", 0.8342, 0.5039, 0.5744], ["N", 0.0039, 0.8399, 0.576], ["N", 0.9978, 0.3279, 0.5754], ["Ga", 0.1662, 0.664, 0.5338], ["Ga", 0.335, 0.0002, 0.5335], ["Ga", 0.1666, 0.1672, 0.5339], ["Ga", 0.3342, 0.5002, 0.5342], ["Ga", 0.5009, 0.8345, 0.5347], ["Ga", 0.5006, 0.3343, 0.5334], ["Ga", 0.6666, 0.6656, 0.5347], ["Ga", 0.8327, 0.9991, 0.5342], ["Ga", 0.6657, 0.1661, 0.5339], ["Ga", 0.8337, 0.5012, 0.534], ["Ga", 0.9997, 0.8344, 0.5346], ["Ga", 0.9994, 0.3326, 0.5343], ["N", 0.0, 0.5, 0.5205], ["N", 0.1667, 0.8333, 0.5205], ["N", 0.0, 0.0, 0.5205], ["N", 0.1667, 0.3333, 0.5205], ["N", 0.3333, 0.6667, 0.5205], ["N", 0.3333, 0.1667, 0.5205], ["N", 0.5, 0.5, 0.5205], ["N", 0.6667, 0.8333, 0.5205], ["N", 0.5, 0.0, 0.5205], ["N", 0.6667, 0.3333, 0.5205], ["N", 0.8333, 0.6667, 0.5205], ["N", 0.8333, 0.1667, 0.5205], ["Ga", 0.0, 0.5, 0.4795], ["Ga", 0.1667, 0.8333, 0.4795], ["Ga", 0.0, 0.0, 0.4795], ["Ga", 0.1667, 0.3333, 0.4795], ["Ga", 0.3333, 0.6667, 0.4795], ["Ga", 0.3333, 0.1667, 0.4795], ["Ga", 0.5, 0.5, 0.4795], ["Ga", 0.6667, 0.8333, 0.4795], ["Ga", 0.5, 0.0, 0.4795], ["Ga", 0.6667, 0.3333, 0.4795], ["Ga", 0.8333, 0.6667, 0.4795], ["Ga", 0.8333, 0.1667, 0.4795], ["N", 0.1667, 0.6667, 0.4661], ["N", 0.3333, 1.0, 0.4661], ["N", 0.1667, 0.1667, 0.4661], ["N", 0.3333, 0.5, 0.4661], ["N", 0.5, 0.8333, 0.4661], ["N", 0.5, 0.3333, 0.4661], ["N", 0.6667, 0.6667, 0.4661], ["N", 0.8333, 1.0, 0.4661], ["N", 0.6667, 0.1667, 0.4661], ["N", 0.8333, 0.5, 0.4661], ["N", 0.0, 0.8333, 0.4661], ["N", 1.0, 0.3333, 0.4661], ["Ga", 0.1667, 0.6667, 0.425], ["Ga", 0.3333, 1.0, 0.425], ["Ga", 0.1667, 0.1667, 0.425], ["Ga", 0.3333, 0.5, 0.425], ["Ga", 0.5, 0.8333, 0.425], ["Ga", 0.5, 0.3333, 0.425], ["Ga", 0.6667, 0.6667, 0.425], ["Ga", 0.8333, 1.0, 0.425], ["Ga", 0.6667, 0.1667, 0.425], ["Ga", 0.8333, 0.5, 0.425], ["Ga", 0.0, 0.8333, 0.425], ["Ga", 1.0, 0.3333, 0.425], ["N", 0.0, 0.5, 0.4116], ["N", 0.1667, 0.8333, 0.4116], ["N", 0.0, 0.0, 0.4116], ["N", 0.1667, 0.3333, 0.4116], ["N", 0.3333, 0.6667, 0.4116], ["N", 0.3333, 0.1667, 0.4116], ["N", 0.5, 0.5, 0.4116], ["N", 0.6667, 0.8333, 0.4116], ["N", 0.5, 0.0, 0.4116], ["N", 0.6667, 0.3333, 0.4116], ["N", 0.8333, 0.6667, 0.4116], ["N", 0.8333, 0.1667, 0.4116], ["Ga", 0.0, 0.5, 0.3706], ["Ga", 0.1667, 0.8333, 0.3706], ["Ga", 0.0, 0.0, 0.3706], ["Ga", 0.1667, 0.3333, 0.3706], ["Ga", 0.3333, 0.6667, 0.3706], ["Ga", 0.3333, 0.1667, 0.3706], ["Ga", 0.5, 0.5, 0.3706], ["Ga", 0.6667, 0.8333, 0.3706], ["Ga", 0.5, 0.0, 0.3706], ["Ga", 0.6667, 0.3333, 0.3706], ["Ga", 0.8333, 0.6667, 0.3706], ["Ga", 0.8333, 0.1667, 0.3706], ["N", 0.1667, 0.6667, 0.3571], ["N", 0.3333, 1.0, 0.3571], ["N", 0.1667, 0.1667, 0.3571], ["N", 0.3333, 0.5, 0.3571], ["N", 0.5, 0.8333, 0.3571], ["N", 0.5, 0.3333, 0.3571], ["N", 0.6667, 0.6667, 0.3571], ["N", 0.8333, 1.0, 0.3571], ["N", 0.6667, 0.1667, 0.3571], ["N", 0.8333, 0.5, 0.3571], ["N", 0.0, 0.8333, 0.3571], ["N", 1.0, 0.3333, 0.3571], ["H", 0.3333, 1.0, 0.3357], ["H", 0.1667, 0.1667, 0.3357], ["H", 0.3333, 0.5, 0.3357], ["H", 0.5, 0.8333, 0.3357], ["H", 0.6667, 0.6667, 0.3357], ["H", 0.6667, 0.1667, 0.3357], ["H", 0.8333, 0.5, 0.3357], ["H", 0.0, 0.8333, 0.3357], ["H", 1.0, 0.3333, 0.3357], ["Ga", 0.9937, 0.4965, 0.9988], ["Ga", 0.1622, 0.8355, 0.0018], ["Ga", 0.0007, 0.0055, 0.9995], ["Ga", 0.1685, 0.3372, 0.0007], ["Ga", 0.3319, 0.6648, 0.0024], ["Ga", 0.3356, 0.17, 0.9999], ["Ga", 0.5044, 0.5015, 0.0014], ["Ga", 0.666, 0.8356, 0.0004], ["Ga", 0.4976, 0.9995, 0.0028], ["Ga", 0.669, 0.3315, 0.9983], ["Ga", 0.8364, 0.6701, 0.9996], ["Ga", 0.8354, 0.1685, 0.9987], ["N", 0.1636, 0.6666, 0.0122], ["N", 0.3315, 0.0005, 0.0141], ["N", 0.1699, 0.1704, 0.0132], ["N", 0.3362, 0.5022, 0.0148], ["N", 0.4973, 0.8327, 0.0144], ["N", 0.504, 0.3332, 0.0131], ["N", 0.6701, 0.6711, 0.0132], ["N", 0.8327, 0.0016, 0.0132], ["N", 0.667, 0.1639, 0.0132], ["N", 0.8305, 0.5007, 0.0134], ["N", 0.9995, 0.8387, 0.014], ["N", 0.0005, 0.3351, 0.0135], ["Ga", 0.1654, 0.6659, 0.0542], ["Ga", 0.3329, 0.0005, 0.055], ["Ga", 0.1671, 0.1671, 0.0542], ["Ga", 0.3335, 0.4997, 0.0551], ["Ga", 0.5001, 0.8333, 0.0551], ["Ga", 0.5011, 0.3331, 0.0541], ["Ga", 0.6677, 0.6676, 0.0542], ["Ga", 0.8336, 0.0008, 0.0541], ["Ga", 0.6678, 0.1671, 0.0543], ["Ga", 0.8325, 0.4999, 0.054], ["Ga", 0.9991, 0.8342, 0.0546], ["Ga", 0.9999, 0.3336, 0.0542], ["N", 0.0, 0.5, 0.0679], ["N", 0.1667, 0.8333, 0.0679], ["N", 0.0, 0.0, 0.0679], ["N", 0.1667, 0.3333, 0.0679], ["N", 0.3333, 0.6667, 0.0679], ["N", 0.3333, 0.1667, 0.0679], ["N", 0.5, 0.5, 0.0679], ["N", 0.6667, 0.8333, 0.0679], ["N", 0.5, 0.0, 0.0679], ["N", 0.6667, 0.3333, 0.0679], ["N", 0.8333, 0.6667, 0.0679], ["N", 0.8333, 0.1667, 0.0679], ["Ga", 0.0, 0.5, 0.1089], ["Ga", 0.1667, 0.8333, 0.1089], ["Ga", 0.0, 0.0, 0.1089], ["Ga", 0.1667, 0.3333, 0.1089], ["Ga", 0.3333, 0.6667, 0.1089], ["Ga", 0.3333, 0.1667, 0.1089], ["Ga", 0.5, 0.5, 0.1089], ["Ga", 0.6667, 0.8333, 0.1089], ["Ga", 0.5, 0.0, 0.1089], ["Ga", 0.6667, 0.3333, 0.1089], ["Ga", 0.8333, 0.6667, 0.1089], ["Ga", 0.8333, 0.1667, 0.1089], ["N", 0.1667, 0.6667, 0.1224], ["N", 0.3333, 1.0, 0.1224], ["N", 0.1667, 0.1667, 0.1224], ["N", 0.3333, 0.5, 0.1224], ["N", 0.5, 0.8333, 0.1224], ["N", 0.5, 0.3333, 0.1224], ["N", 0.6667, 0.6667, 0.1224], ["N", 0.8333, 1.0, 0.1224], ["N", 0.6667, 0.1667, 0.1224], ["N", 0.8333, 0.5, 0.1224], ["N", 0.0, 0.8333, 0.1224], ["N", 1.0, 0.3333, 0.1224], ["Ga", 0.1667, 0.6667, 0.1634], ["Ga", 0.3333, 1.0, 0.1634], ["Ga", 0.1667, 0.1667, 0.1634], ["Ga", 0.3333, 0.5, 0.1634], ["Ga", 0.5, 0.8333, 0.1634], ["Ga", 0.5, 0.3333, 0.1634], ["Ga", 0.6667, 0.6667, 0.1634], ["Ga", 0.8333, 1.0, 0.1634], ["Ga", 0.6667, 0.1667, 0.1634], ["Ga", 0.8333, 0.5, 0.1634], ["Ga", 0.0, 0.8333, 0.1634], ["Ga", 1.0, 0.3333, 0.1634], ["N", 0.0, 0.5, 0.1768], ["N", 0.1667, 0.8333, 0.1768], ["N", 0.0, 0.0, 0.1768], ["N", 0.1667, 0.3333, 0.1768], ["N", 0.3333, 0.6667, 0.1768], ["N", 0.3333, 0.1667, 0.1768], ["N", 0.5, 0.5, 0.1768], ["N", 0.6667, 0.8333, 0.1768], ["N", 0.5, 0.0, 0.1768], ["N", 0.6667, 0.3333, 0.1768], ["N", 0.8333, 0.6667, 0.1768], ["N", 0.8333, 0.1667, 0.1768], ["Ga", 0.0, 0.5, 0.2179], ["Ga", 0.1667, 0.8333, 0.2179], ["Ga", 0.0, 0.0, 0.2179], ["Ga", 0.1667, 0.3333, 0.2179], ["Ga", 0.3333, 0.6667, 0.2179], ["Ga", 0.3333, 0.1667, 0.2179], ["Ga", 0.5, 0.5, 0.2179], ["Ga", 0.6667, 0.8333, 0.2179], ["Ga", 0.5, 0.0, 0.2179], ["Ga", 0.6667, 0.3333, 0.2179], ["Ga", 0.8333, 0.6667, 0.2179], ["Ga", 0.8333, 0.1667, 0.2179], ["N", 0.1667, 0.6667, 0.2313], ["N", 0.3333, 1.0, 0.2313], ["N", 0.1667, 0.1667, 0.2313], ["N", 0.3333, 0.5, 0.2313], ["N", 0.5, 0.8333, 0.2313], ["N", 0.5, 0.3333, 0.2313], ["N", 0.6667, 0.6667, 0.2313], ["N", 0.8333, 1.0, 0.2313], ["N", 0.6667, 0.1667, 0.2313], ["N", 0.8333, 0.5, 0.2313], ["N", 0.0, 0.8333, 0.2313], ["N", 1.0, 0.3333, 0.2313], ["H", 0.3333, 1.0, 0.2527], ["H", 0.1667, 0.1667, 0.2527], ["H", 0.3333, 0.5, 0.2527], ["H", 0.5, 0.8333, 0.2527], ["H", 0.6667, 0.6667, 0.2527], ["H", 0.6667, 0.1667, 0.2527], ["H", 0.8333, 0.5, 0.2527], ["H", 0.0, 0.8333, 0.2527], ["H", 1.0, 0.3333, 0.2527], ["O", 0.4952, 0.3587, 0.7823], ["O", 0.6244, 0.663, 0.6812], ["O", 0.8658, 0.6836, 0.6278], ["O", 0.3611, 0.1558, 0.6248], ["Ge", 0.2859, 0.5355, 0.6484], ["O", 0.2773, 0.1576, 0.7685], ["O", 0.9581, 0.104, 0.8117], ["O", 0.2938, 0.9187, 0.6724], ["Ge", 0.5931, 0.9598, 0.809], ["O", 0.1198, 0.9564, 0.6376], ["O", 0.4439, 0.8019, 0.8082], ["O", 0.2627, 0.2774, 0.7283], ["O", 0.6838, 0.2948, 0.9614], ["O", 0.146, 0.2028, 0.6792], ["Ge", 0.0572, 0.7834, 0.801], ["Ge", 0.6566, 0.5663, 0.7058], ["Mg", 0.0283, 0.5809, 0.8885], ["Ge", 0.7095, 0.8207, 0.6615], ["Ge", 0.4289, 0.3152, 0.7476], ["Ge", 0.3506, 0.4946, 0.9496], ["Ge", 0.5083, 0.3194, 0.6408], ["O", 0.4422, 0.9505, 0.9628], ["Ge", 0.6037, 0.0527, 0.663], ["O", 0.7167, 0.2403, 0.6689], ["Ge", 0.0597, 0.2126, 0.6491], ["O", 0.7131, 0.4508, 0.6969], ["O", 0.7538, 0.4725, 0.9187], ["O", 0.3178, 0.981, 0.9118], ["O", 0.2187, 0.4479, 0.7757], ["O", 0.9203, 0.2118, 0.8614], ["Mg", 0.0318, 0.7798, 0.7223], ["O", 0.3928, 0.183, 0.8399], ["O", 0.6748, 0.7232, 0.9012], ["Ge", 0.855, 0.313, 0.6438], ["O", 0.8093, 0.0042, 0.9171], ["Ge", 0.2272, 0.3581, 0.6994], ["O", 0.7472, 0.2601, 0.7248], ["O", 0.3718, 0.5194, 0.9139], ["O", 0.866, 0.1917, 0.9605], ["Ge", 0.1834, 0.7369, 0.681], ["O", 0.0728, 0.6907, 0.9202], ["O", 0.5466, 0.4522, 0.8813], ["Ge", 0.8852, 0.1186, 0.7798], ["O", 0.3021, 0.6925, 0.7625], ["O", 0.9685, 0.8653, 0.9136], ["Ge", 0.9426, 0.1148, 0.9409], ["O", 0.2104, 0.7737, 0.7164], ["O", 0.9893, 0.095, 0.6226], ["O", 0.9048, 0.3674, 0.9082], ["O", 0.9884, 0.7617, 0.7657], ["O", 0.3578, 0.6624, 0.9618], ["O", 0.4668, 0.8288, 0.9123], ["O", 0.1549, 0.4446, 0.7163], ["Ge", 0.694, 0.4338, 0.8843], ["Ge", 0.3178, 0.9997, 0.9477], ["O", 0.4742, 0.4451, 0.6271], ["Ge", 0.8501, 0.3707, 0.7508], ["O", 0.1922, 0.3701, 0.9628], ["O", 0.2227, 0.9109, 0.8025], ["O", 0.0661, 0.2289, 0.9152], ["Ge", 0.8329, 0.8806, 0.8989], ["Ge", 0.1404, 0.104, 0.7445], ["O", 0.6545, 0.9348, 0.674], ["O", 0.8984, 0.9431, 0.8654], ["O", 0.0113, 0.5247, 0.7451], ["O", 0.813, 0.6856, 0.7254], ["Ge", 0.0039, 0.3024, 0.8913], ["O", 0.1465, 0.984, 0.7228], ["O", 0.661, 0.2782, 0.8686], ["O", 0.3572, 0.1569, 0.9616], ["Ge", 0.8685, 0.0533, 0.8439], ["O", 0.1543, 0.87, 0.9623], ["Ge", 0.5701, 0.5212, 0.7991], ["O", 0.6872, 0.8087, 0.6262], ["Ge", 0.6152, 0.2612, 0.7011], ["Ge", 0.849, 0.6141, 0.8322], ["O", 0.6612, 0.3418, 0.625], ["Ge", 0.3712, 0.8839, 0.8911], ["Ge", 0.521, 0.1486, 0.8483], ["O", 0.7623, 0.4559, 0.7649], ["O", 0.9739, 0.4976, 0.9611], ["Mg", 0.3431, 0.1099, 0.8027], ["O", 0.5189, 0.4856, 0.7305], ["O", 0.0093, 0.0333, 0.9615], ["O", 0.1858, 0.5986, 0.6655], ["O", 0.4984, 0.5037, 0.9633], ["O", 0.8982, 0.2813, 0.775], ["O", 0.6459, 0.8617, 0.9625], ["O", 0.9793, 0.085, 0.7534], ["Ge", 0.9718, 0.81, 0.6514], ["O", 0.8858, 0.8827, 0.6701], ["O", 0.3894, 0.6603, 0.6251], ["Ge", 0.2715, 0.6008, 0.8578], ["O", 0.9782, 0.6016, 0.8122], ["O", 0.1816, 0.3714, 0.6286], ["O", 0.5583, 0.101, 0.8142], ["O", 0.4848, 0.9957, 0.8669], ["O", 0.4798, 0.2651, 0.6752], ["O", 0.2389, 0.8202, 0.6199], ["Ge", 0.1732, 0.5281, 0.7491], ["Ge", 0.2953, 0.9766, 0.6381], ["O", 0.4928, 0.0154, 0.6326], ["O", 0.9588, 0.467, 0.6265], ["O", 0.8572, 0.5654, 0.8675], ["O", 0.4404, 0.6346, 0.8639], ["O", 0.6693, 0.5089, 0.8271], ["O", 0.8577, 0.6926, 0.9619], ["O", 0.6981, 0.6621, 0.7795], ["O", 0.9283, 0.7932, 0.8233], ["O", 0.4754, 0.2064, 0.7292], ["O", 0.5277, 0.0673, 0.6951], ["Ge", 0.515, 0.586, 0.8907], ["O", 0.128, 0.4719, 0.8784], ["Ge", 0.8298, 0.3935, 0.9403], ["Ge", 0.9937, 0.7624, 0.9383], ["Ge", 0.8117, 0.6309, 0.7603], ["O", 0.971, 0.2857, 0.6656], ["O", 0.2419, 0.7334, 0.8737], ["O", 0.6897, 0.9653, 0.8389], ["Mg", 0.3379, 0.9976, 0.7127], ["Ge", 0.4919, 0.8291, 0.9479], ["O", 0.7783, 0.1546, 0.6251], ["Ge", 0.3357, 0.6217, 0.7945], ["O", 0.2166, 0.5735, 0.8239], ["O", 0.7057, 0.9952, 0.7797], ["O", 0.3502, 0.4799, 0.6763], ["O", 0.0156, 0.7259, 0.6785], ["O", 0.4496, 0.565, 0.8088]]}, "definitions": "The barrier for holes is the channel's valence edge less the insulator's, and that for electrons is the insulator's conduction edge less the channel's. By our own rule, the glass's valence edge passes over one filled level for every 20 anions, which in oxides usually puts it 0.2 to 0.7 eV under the highest, and with nitrogen can put it further. Its conduction edge passes over up to as many empty levels that are spread over fewer than ten atoms.", "run_times": ["r²SCAN and HSE06 on the channel's crystal (4 atoms): 11 s on 16 vCPUs (Intel Xeon).", "melt, quench and vibrations of the glass with PET-MAD, 6 runs (116 atoms): 2,576 to 3,053 s each on 4 vCPUs (AMD EPYC).", "r²SCAN relaxation of the glass in the DFT code, 6 runs (116 atoms): 198 to 528 s each on 16 vCPUs (AMD EPYC, Intel Xeon).", "levels of the glass in the DFT code, once with HSE06 and twice with dielectric-dependent PBE0, 6 runs (116 atoms): 455 to 645 s each on 16 vCPUs (AMD EPYC).", "melt and quench of the insulator on the channel with PET-MAD, 10 runs (296 atoms): 809 to 2,228 s each on 16 vCPUs (AMD EPYC, Intel Xeon).", "r²SCAN relaxation of the stack in the DFT code, 10 runs (386 atoms): 384 to 1,216 s each on 16 vCPUs (Intel Xeon)."]}